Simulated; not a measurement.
{"formula": "Bi3(TeO6)(BO3)", "space_group": "P6_3", "property": "point defect", "of": {"defect": "interstitial Te"}, "method": {"name": "r²SCAN supercell at one k-point, searched from several starting structures in PBEsol, corrected for its size, and set against HSE06's band edges", "program": "VASP 6.6.1, with our DFT code for the band edges and the permittivity, and pydefect 0.10.1 for the correction", "known_error": "This sort of defect wasn't checked systematically, but donors' levels deeper than 0.1 eV were 0.4 eV from measured ones on average, and anion vacancies' 0.6 eV; formation energies were 0.5 eV off for Schottky and Frenkel pairs, nearly all in halides, and a like calculation of neutral oxygen vacancies was 0.8 eV off."}, "notes": ["Charges from +6 to 0 were calculated, in a supercell of 84 atoms whose images lie 10.6 Å apart. There, at one mean-value k-point, away from Γ, VASP relaxed 26 defect structures with PBEsol, and then, with r²SCAN, the best at each charge that the defect held. A relaxation stops, often at its first step in the second functional, once it is predicted to gain under 4 meV more in the first or 8 meV in the second, and that gain is counted. One that runs out of steps may have up to 50 meV left. The size correction (after Kumagai and Oba) uses a static permittivity of 18 to 44 by axis.", "The band edges are HSE06's, by our DFT code, 4.0 eV apart. Aligned by the mean electrostatic potential, HSE06's valence-band top lies 0.51 eV below r²SCAN's, and its conduction-band bottom 0.21 eV above r²SCAN's, whose gap is 3.31 eV with the supercell's settings. These values leave out spin–orbit coupling, which narrows the ground state's gap by 0.45 eV. Unless it is said below, a deep level stays put while those edges move, so its depth changes by that edge's shift.", "The remaining notes are on the crystal's structure and ground state.", "With spin–orbit coupling a gap in r²SCAN is usually too narrow, so it needn't be nearer the real one than the gap without."], "caution": "Some of these results are doubtful; see the notes after them.", "structure": {"cell": {"a": 8.798, "c": 5.87}, "sites": [["Bi", "6c", 0.0491, 0.3466, 0], ["B", "2a", 0, 0, 0.1851], ["Te", "2b", "1/3", "2/3", 0.5275], ["O", "6c", 0.079, 0.1799, 0.6798], ["O", "6c", 0.1249, 0.5842, 0.7161], ["O", "6c", 0.2141, 0.7538, 0.3395]], "relaxed_in": "r²SCAN", "starting_structure": "a measured one from the Crystallography Open Database"}, "values": {"stable_charges": null, "transition_levels": null, "formation_energy_with_fermi_level_at_valence_band_top_eV": null, "formation_energy_with_fermi_level_in_mid_gap_eV": null}, "ground_state": {"method": "r²SCAN", "program": "our DFT code", "energy_above_hull_meV_per_atom": 0, "magnetic_order": "none"}, "notes_on_the_results": {"notes": ["The defect's levels aren't settled, since at a charge of 0 a run didn't finish or didn't settle.", "The study goes on without counting those runs of the defect, so none of the numbers below is settled. As the Fermi level rises through the gap, the defect's charge goes from +6 to +4, then +2, then 0. (+6/+4) lies 0.51 eV above the valence-band top and 3.52 eV below the conduction-band bottom. It takes more than one electron at once (negative U), and there the charge +5 lies 0.49 eV higher. (+4/+2) lies 1.92 eV above the valence-band top and 2.11 eV below the conduction-band bottom. It takes more than one electron at once (negative U), and there the charge +3 lies 0.27 eV higher. (+2/0) lies 2.02 eV above the valence-band top and 2.01 eV below the conduction-band bottom. It takes more than one electron at once (negative U), and there the charge +1 lies 0.12 eV higher.", "At a charge of +4, it has 5 O at 1.93 to 2.23 Å. At a charge of +2, it has 3 O at 2.01 to 2.45 Å. At a charge of +6, it has 3 O at 1.93 to 1.97 Å, and one Bi atom has moved 2.9 Å away from it. At a charge of 0, it has 2 O at 2.19 to 2.21 Å.", "Formation energy, not settled: 4.45 eV with the Fermi level in mid-gap (−4.43 eV at the valence-band top and 4.46 eV at the conduction-band bottom), under the conditions of growth that favour the defect most, with a chemical potential, counted from the element at 0 K, of −0.10 eV for Te, in equilibrium with solid Bi₃B₅O₁₂ from the Materials Project, solid Bi₂O₂(TeO₃) from the Materials Project and solid Bi₂O(TeO₃)₂ from the Materials Project. Under the conditions that favour it least, it costs 1.90 eV more. Where the energy is below zero, the defect would form until it had moved the Fermi level.", "At a charge of +1 the defect can capture an electron from the conduction-band bottom, which frees 2.13 eV. Its luminescence isn't settled, since its levels aren't, so these numbers are only for information. The atoms then move, by 5.4 amu^½ Å in mass-weighted distance, and give 0.77 eV to phonons, so the emission peaks at 1.35 eV. Of that relaxation, 0.28 eV is the correction for the cell's size, mostly for the ions' polarisation beyond it. The motion and its forces are only those within the cell. By the forces that set off that motion, the phonons' mean energy is 51 meV, and so the Huang–Rhys factor is 15. That makes the band 0.47 eV wide at half its height in the cold, and 0.54 eV at 300 K. The two states' parabolas cross 0.59 eV up, which is the classical barrier to capture without light. Any error in HSE06's gap passes into these energies. This capture is at the level (+1/0), 1.90 eV above the valence-band top and 2.13 eV below the conduction-band bottom. That isn't among the levels above, since the state at a charge of +1 misses being stable by 0.12 eV where it comes nearest. In that state, with one unpaired electron and 39% of the atoms' spin on one Te, it has 3 O at 2.17 to 2.59 Å.", "At a charge of 0 at least one starting structure didn't settle, or rearranged the whole cell, and is left out. No run was made at a negative charge, since the search stops where PBEsol shows no level of the defect's own for more electrons, so such a state isn't ruled out. At a charge of +6 the correction for the cell's size is 3.1 eV. It takes the charge as a point, and hasn't been tested here at so high a charge, so what rests on that state is less sure than usual.", "Each charge's spin was chosen at a k-point that splits degenerate levels, and in PBEsol unless another came close there, so a higher one may be the true one. Only its likeliest places were calculated, so a lower one may have been missed. At a charge of +6 it has pushed one Bi so far that it may have taken that atom's site, and left that atom as the interstitial. The two may then cost less apart. Only the nearest neighbours are listed, so longer bonds may be left out.", "The remaining notes are on the crystal's structure and ground state.", "Without spin–orbit coupling, a wide gap in r²SCAN of an oxide of Bi is typically within about 10% of the measured edge of absorption."]}, "run_times": {"this_property": ["Our DFT code, HSE06 single point with band energies (28 atoms, 36 k-points, bands at 4 k-points): 3.6 min on 16 vCPUs (AMD EPYC).", "Our DFT code, r²SCAN single point with band energies (28 atoms, 80 k-points, bands at 4 k-points): 34 s on 4 vCPUs (AMD EPYC).", "Our DFT code, r²SCAN DFPT Γ-point phonons, permittivity and Born charges with their ground state (28 atoms, 36 k-points, further k-points of its own for the field's response): 1.8 min on 16 vCPUs (AMD EPYC).", "pydefect, finite-size charge corrections, 32 runs: 2 to 5 s each on 4 vCPUs, summing to 86 s.", "Its runs, timed or not, include those on the perfect crystal, and any on an element, but not those behind its hull of competing phases."]}}